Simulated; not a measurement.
{"formula": "Mg3Ni9C2P", "space_group": "P-3m1", "property": "orbital make-up of the electronic states", "method": {"name": "r²SCAN, with Löwdin's projections of the states", "program": "our DFT code", "known_error": "In our tests on 61 crystals, our DFT code and VASP agreed within 0.05 eV on a centre and 1 point on a share nine times in ten, but another choice of orbitals often changes a share by 10 to 60% of itself, and typically moves a centre by 0.1 eV, or by 0.3 for an early metal's d and 0.7 for a metal's p."}, "notes": ["Our DFT code projects the states on free atoms' orbitals, made orthogonal by Löwdin's method, and our own script averages over energy, so counts and shares are approximate.", "A shell's centre is the mean energy of the middle 80% of its filled states, over all its element's atoms, and its marks are the means around their 10% and 90% points. Its count includes its share of the bonds, so a formally empty shell has one too.", "Energies are from the Fermi level, and states are counted down to −12 eV, or −17 for C 2p and P 3p. A shell may have gaps between its marks, so its centre is a mean and needn't be a level. Weight in a distant band can pull a mark far out, and the centre too.", "Densities of states are of both spins, and are converged to about 5%, except beside narrow peaks and in dips. Those at the Fermi level are averaged over about 0.1 eV, so beside a steep edge they take in its tail.", "The rest of the states lies in shells that aren't named, such as most elements' outer s, or in no orbital, as between the atoms. Most metals' empty p shells aren't projected on, so their neighbours' counts and shares take in part of that weight."], "structure": {"cell": {"a": 5.187, "c": 7.602}, "sites": [["Mg", "1a", 0, 0, 0], ["Mg", "2d", "1/3", "2/3", 0.3881], ["Ni", "3e", 0.5, 0, 0], ["Ni", "6i", 0.1627, 0.8373, 0.7166], ["C", "2d", "1/3", "2/3", 0.8507], ["P", "1b", 0, 0, 0.5]], "relaxed_in": "r²SCAN", "starting_structure": "a calculated one from the Alexandria database"}, "values": {"filled_shells": {"Ni 3d": {"electrons_per_atom": 8.9, "centre_eV": -2.17, "lower_mark_eV": -4.2, "upper_mark_eV": -0.9}, "C 2p": {"electrons_per_atom": 3.6, "centre_eV": -5.91, "lower_mark_eV": -7.3, "upper_mark_eV": -2.6}, "P 3p": {"electrons_per_atom": 4.1, "centre_eV": -5.42, "lower_mark_eV": -7.4, "upper_mark_eV": -2.0}}, "states_at_the_fermi_level_per_eV_per_atom": 0.43, "mean_states_per_eV_per_atom_in_ranges_from_the_fermi_level": {"−1.5 to 0 eV": 1.12, "−0.3 to 0 eV": 0.37, "0 to 0.3 eV": 0.51, "0 to 1.5 eV": 0.33}, "shares_at_the_fermi_level_percent": {"Ni 3d": 68, "C 2p": 9, "P 3p": 4, "the rest": 19}, "states_at_the_fermi_level_per_eV_per_atom_of_its_element": {"Ni 3d": 0.49, "C 2p": 0.28, "P 3p": 0.28}}, "ground_state": {"method": "r²SCAN", "program": "our DFT code", "energy_above_hull_meV_per_atom": 68, "magnetic_order": "none"}, "notes_on_the_results": {"notes": ["Within 1.5 eV of the Fermi level the density of states, per eV and atom and averaged over about 0.1 eV, is highest (2.21) at −1.20 eV. Within 1.5 eV of the Fermi level it is lowest (0.17) at the upper end of that range."]}, "run_times": {"this_property": ["Our DFT code, r²SCAN single point with density of states (15 atoms, 320 k-points, 2,025-point k-mesh for the density of states): 44 s on 16 vCPUs (Intel Xeon)."]}}